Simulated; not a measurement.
{"formula": "NdSb", "space_group": "P4/mmm", "property": "band gap", "method": {"name": "HSE06, without phonons or spin–orbit coupling", "program": "our DFT code", "known_error": "In our tests HSE06 closed several narrow gaps, of up to 0.3 eV, and an optical one of 0.75 eV. A zero can also be false where the real crystal has a lower symmetry."}, "notes": ["The remaining notes are on the crystal's structure and ground state.", "Nd is calculated as trivalent, with its 4f electrons held in the core, so their moment and levels are left out. Its PAW file is pslibrary's, regenerated with an added f projector that was set by agreement with VASP.", "The ground state's values with spin–orbit coupling are our DFT code's without it, plus the changes that VASP finds in r²SCAN, since our DFT code can't add it with our PAW files that hold 4f electrons in the core."], "values": {"band_gap_eV": 0.0}, "structure": {"cell": {"a": 4.11, "c": 3.38}, "sites": [["Nd", "1a", 0, 0, 0], ["Sb", "1d", 0.5, 0.5, 0.5]], "relaxed_in": "r²SCAN+rVV10", "starting_structure": "a calculated one from the Materials Project"}, "ground_state": {"method": "r²SCAN+rVV10", "program": "our DFT code", "energy_above_hull_meV_per_atom": 327, "band_gap_eV": 0.0, "band_gap_with_spin_orbit_eV": 0.0, "magnetic_order_without_4f_moments": "none"}, "notes_on_the_results": {"notes": ["The remaining notes are on the crystal's structure and ground state.", "The crystal lies 327 meV per atom above another structure of this formula, a measured one (COD 1537614) in space group Fm-3m."]}, "run_times": {"this_property": ["Our DFT code, HSE06 single point with band energies (2 atoms, 250 k-points, bands at 10 k-points): 72 s on 16 vCPUs (AMD EPYC)."]}}